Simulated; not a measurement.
{"formula": "CeCu2Ge2", "space_group": "I4/mmm", "property": "electric field gradients and quadrupole couplings", "method": {"name": "r²SCAN", "program": "dft", "known_error": "In our tests on 74 crystals, none a known magnet or with a U, 83 quadrupole couplings lay typically 10% from the measured ones, but small ones can be far off, and in four salts with nearly degenerate d orbitals Fe's Mössbauer splittings were mostly 1.6 to 3 times too large."}, "notes": ["The gradients are for atoms at rest. Vzz is the tensor's principal value of largest size. A coupling is the size of eQVzz/h, for the isotope's tabulated quadrupole moment Q (Stone, IAEA, INDC(NDS)-0833, 2021).", "Spin–orbit coupling is left out, which can move the gradients at and beside Ce. In our tests it moved some heavy elements' by next to nothing, and Bi's in Bi₂Se₃ by over half.", "The gradients are those of the magnetic state, whose order, uneven filling of the orbitals or slight distortion can give a site a gradient or an asymmetry that the structure's symmetry forbids. Where it makes a site's atoms differ, the largest is given. An NQR line leaves out the hyperfine field of that order, which would split it.", "The remaining notes are on the crystal's structure and ground state.", "r²SCAN leaves the 4f electron of trivalent Ce at the Fermi level, which can make an insulator a metal. A partly filled 4f shell has several states in r²SCAN, and a calculation can end in one that is up to 0.1 eV per atom above the lowest.", "r²SCAN can give a metal moments that are too large, or that the real one lacks, and can choose the wrong order."], "caution": "Some of these results are doubtful; see the notes after them.", "structure": {"cell": {"a": 4.145, "c": 10.219}, "sites": [["Ce", "2a", 0, 0, 0], ["Cu", "4d", 0, 0.5, 0.25], ["Ge", "4e", 0, 0, 0.3769]], "relaxed_in": "r²SCAN", "starting_structure": "a calculated one from the Materials Project"}, "values": {"sites": {"Ce": {"Vzz_1e21_V_per_m2": null}, "Cu": {"Vzz_1e21_V_per_m2": -1.27, "asymmetry": 0.0, "Vzz_axis": "along c", "isotope": "63Cu", "quadrupole_coupling_size_MHz": 6.73, "highest_NQR_line_MHz": 3.37}, "Ge": {"Vzz_1e21_V_per_m2": 7.65, "asymmetry": 0.0, "isotope": "73Ge", "quadrupole_coupling_size_MHz": 36.3, "highest_NQR_line_MHz": 6.04}}}, "ground_state": {"method": "r²SCAN", "program": "dft", "energy_above_hull_meV_per_atom": 0, "magnetic_order": "antiferromagnetic"}, "notes_on_the_results": {"notes": ["In 10²¹ V/m², Vzz comes out as +2.88 (asymmetry 0.00) at Ce. That isn't given as a value, since the f shell may be partly filled, and this calculation can't be relied on for which of its orbitals are filled.", "By Löwdin's projections, Cu's d orbitals hold 9.70 electrons, and dxy + dx²−y² − (dxz + dyz)/2 − dz² is +0.02, with z along the axis of Vzz. These counts move charge from anions to cations, so they compare only between sites with like neighbours, and to about 0.03 electron. A positive imbalance makes Vzz more positive, but uneven p orbitals, which aren't counted, often outweigh it.", "At Ge, a coarser mesh of k-points may change the gradient by up to a quarter, or by 0.04 × 10²¹ V/m² where it is small.", "The remaining notes are on the crystal's structure and ground state.", "Learned potentials relaxed some other structures of this formula and put them higher, and DFT didn't calculate them, so one may still be lower."]}, "run_times": {"this_property": ["r²SCAN single point with electric field gradients, 2 runs (10 atoms, spin-polarised): 2.5 min (1,152 k-points) and 5.0 min (2,304 k-points) on 16 vCPUs (AMD EPYC).", "r²SCAN single point (10 atoms, 480 k-points, spin-polarised): 95 s on 16 vCPUs (AMD EPYC).", "Together these used 2.4 vCPU-hours."]}}